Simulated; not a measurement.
{"formula": "C6H12PN3S", "space_group": "R3m", "property": "orbital make-up of the electronic states", "method": {"name": "r²SCAN+rVV10, with Löwdin's projections of the states", "program": "our DFT code", "known_error": "In our tests on 61 crystals, our DFT code and VASP agreed within 0.05 eV on a centre and 1 point on a share nine times in ten, but another choice of orbitals often changes a share by 10 to 60% of itself, and typically moves a centre by 0.1 eV, or by 0.3 for an early metal's d and 0.7 for a metal's p."}, "notes": ["Our DFT code projects the states on free atoms' orbitals, made orthogonal by Löwdin's method, and our own script averages over energy, so counts and shares are approximate.", "A shell's centre is the mean energy of the middle 80% of its filled states, over all its element's atoms, and its marks are the means around their 10% and 90% points. Its count includes its share of the bonds, so a formally empty shell has one too.", "What a shell has below the lowest energy that is counted, as in the 2s bands of N, O and F, is left out, so its count can be short.", "Energies are from the valence-band top, and states are counted down to −12 eV. A shell may have gaps between its marks, so its centre is a mean and needn't be a level. Weight in a distant band can pull a mark far out, and the centre too.", "The shares of the highest filled and the lowest empty state are means over any states that are degenerate with them. Those within 0.3 eV can differ, since a flatter band nearby can outweigh that state.", "The rest of the states lies in shells that aren't named, such as most elements' outer s, or in no orbital, as between the atoms.", "The remaining notes are on the crystal's structure and ground state.", "In a crystal of molecules, the gap in r²SCAN+rVV10 was typically 35 to 45% narrower than by G₀W₀ in our tests."], "values": {"filled_shells": {"C 2p": {"electrons_per_atom": 2.9, "centre_eV": -6.08, "lower_mark_eV": -9.2, "upper_mark_eV": -4.1}, "H 1s": {"electrons_per_atom": 0.7, "centre_eV": -6.02, "lower_mark_eV": -9.9, "upper_mark_eV": -3.9}, "P 3p": {"electrons_per_atom": 2.2, "centre_eV": -5.11, "lower_mark_eV": -9.7, "upper_mark_eV": -1.1}, "N 2p": {"electrons_per_atom": 3.3, "centre_eV": -4.32, "lower_mark_eV": -8.9, "upper_mark_eV": -0.2}, "S 3p": {"electrons_per_atom": 4.7, "centre_eV": -1.81, "lower_mark_eV": -5.1, "upper_mark_eV": -0.3}}, "shares_within_0.3_eV_of_the_valence_band_top_percent": {"N 2p": 57, "S 3p": 21, "C 2p": 8, "H 1s": 5, "P 3p": 4, "the rest": 5}, "shares_within_0.3_eV_of_the_conduction_band_bottom_percent": {"H 1s": 19, "P 3p": 17, "C 2p": 14, "S 3p": 10, "N 2p": 6, "the rest": 34}, "shares_of_the_highest_filled_state_percent": {"N 2p": 63, "S 3p": 16, "C 2p": 9, "P 3p": 4, "H 1s": 3, "the rest": 6}, "shares_of_the_lowest_empty_state_percent": {"H 1s": 19, "C 2p": 18, "P 3p": 18, "N 2p": 5, "S 3p": 4, "the rest": 36}}, "structure": {"cell": {"a": 9.197, "c": 8.194}, "sites": [["C", "9b", 0.0865, 0.9135, 0], ["C", "9b", 0.2315, 0.7685, 0.4353], ["H", "9b", 0.0876, 0.9124, 0.1336], ["H", "9b", 0.1511, 0.8489, 0.9549], ["H", "18c", 0.0997, 0.3925, 0.3987], ["P", "3a", 0, 0, 0.6642], ["N", "9b", 0.2441, 0.7559, 0.6131], ["S", "3a", 0, 0, 0.4254]], "relaxed_in": "r²SCAN+rVV10", "starting_structure": "a measured one from the Crystallography Open Database"}, "ground_state": {"method": "r²SCAN+rVV10", "program": "our DFT code", "energy_above_hull_meV_per_atom": 201, "magnetic_order": "none"}, "run_times": {"this_property": ["Our DFT code, r²SCAN+rVV10 single point with density of states (23 atoms, 5×5×5 k-mesh, 10×10×10 k-mesh for the density of states): 20 s on 16 vCPUs (AMD EPYC)."]}}